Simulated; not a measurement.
{"formula": "Ag5SbS4", "space_group": "Cmc2_1", "property": "relaxed structure and ground state", "method": {"name": "r²SCAN0", "program": "dft", "in_general": "The crystal is relaxed with density functional theory in a plane-wave PAW code, using r²SCAN0, a hybrid of r²SCAN with a quarter of exact exchange, with spin. DFT starts from a learned potential's guess (PET-MAD or PET-OMat) where that lies near the starting structure, and from the starting structure too where the guess goes far. A few collinear magnetic orders are tried wherever a moment survives, and the relaxation keeps the starting symmetry unless such an order lowers it. All this is at 0 K, for perfectly ordered crystals, without zero-point energy, spin–orbit coupling, a Hubbard U or long-range dispersion forces. Here r²SCAN relaxes each crystal first and searches its magnetic orders. r²SCAN0 then relaxes it again on a coarser k-mesh, and its energy is corrected to the usual mesh by the change that r²SCAN shows between the two. In HSE06, where we tested it, that leaves an error of about 2 meV per atom in an insulator, and up to 20 in a metal. Where both functionals give a crystal no moments and a gap of over 0.15 eV, and r²SCAN shows that the coarser mesh displaces its structure, that is corrected in the same way.", "caveats": ["Here k is in the reciprocal axes of the conventional cell. r²SCAN0 is meant for wide gaps. In our tests, those that it put under 5 eV were 0.8 eV too wide on average."]}, "values": {"volume_Å3_per_atom": 21.4, "density_g_per_cm3": 6.12, "formation_energy_eV_per_atom": -0.255, "band_gap_eV": 2.52, "least_direct_gap_eV": 2.55, "magnetic_order": "none"}, "structure": {"cell": {"a": 7.796, "b": 12.47, "c": 8.806}, "sites": [["Ag", "4a", 0, 0.1424, 0], ["Ag", "8b", 0.1913, 0.0626, 0.3506], ["Ag", "8b", 0.1882, 0.3787, 0.1619], ["Sb", "4a", 0, 0.33, 0.563], ["S", "4a", 0, 0.0237, 0.6548], ["S", "4a", 0, 0.484, 0.9719], ["S", "8b", 0.2296, 0.2678, 0.4005]], "relaxed_in": "r²SCAN0", "starting_structure": "a measured one from the Crystallography Open Database", "before_relaxation": {"space_group": "Cmc2_1", "cell": {"a": 7.833, "b": 12.458, "c": 8.527}, "sites": [["Ag", "4a", 0, 0.1451, 0], ["Ag", "8b", 0.1861, 0.0648, 0.3393], ["Ag", "8b", 0.1856, 0.3769, 0.1554], ["Sb", "4a", 0, 0.3309, 0.5687], ["S", "4a", 0, 0.0276, 0.6461], ["S", "4a", 0, 0.4858, 0.964], ["S", "8b", 0.2294, 0.267, 0.4008]]}}, "measured": ["Measured at an unlisted temperature: a = 7.833 Å, b = 12.458 Å and c = 8.527 Å (Leitl et al., Mineralogical Magazine, 2009; COD 9013429). The relaxed volume is 2.9% larger. In the measured cell, the relaxed fractional coordinates put every atom within 0.09 Å of its measured place."], "notes_on_the_results": {"notes": ["Relaxed Ag₅SbS₄: space group Cmc2_1, 20 atoms in the primitive cell, 21.40 Å³ per atom, 6.12 g/cm³", "Neighbours: Ag1 has 4 S (1 at 2.48, 2 at 2.54 and 1 at 3.38 Å) and 2 Ag at 3.24 Å [AgS₄, with angles of 83, 97, 112 and 124°]. Ag2 has 4 S (3 at 2.52 to 2.70 and 1 at 3.10 Å) and 4 Ag (2 at 2.98, 1 at 2.99 and 1 at 3.24 Å). Ag3 has 4 S at 2.54 to 3.01 Å and 3 Ag (1 at 2.93, 1 at 2.98 and 1 at 2.99 Å) [AgS₄, with angles of 86 to 152°; 1 more S at 3.54 Å]. Sb has 3 S (2 at 2.42 and 1 at 2.45 Å) [SbS₃ trigonal pyramid]. S1 has 8 Ag (5 at 2.48 to 2.72 and 3 at 3.10 to 3.38 Å). S2 has 1 Sb at 2.45 Å and 4 Ag (2 at 2.58 and 2 at 2.70 Å). S3 has 1 Sb at 2.42 Å and 4 Ag (2 at 2.54, 1 at 2.61 and 1 at 3.01 Å). The shortest Ag–Sb distance is 3.67 Å.", "Formation energy: −0.255 eV per atom, from fcc Ag (space group Fm-3m), rhombohedral Sb (space group R-3m) and orthorhombic S₈ (space group Fddd).", "Magnetism: no moments.", "r²SCAN had relaxed the crystal to 21.25 Å³ per atom.", "Band gap (r²SCAN0): 2.52 eV, indirect, from a point near k = (0, 0.33, 0) to Γ. At their nearest, the two edges' k-points lie 0.17 Å⁻¹ apart. The least direct gap is 2.55 eV, at Γ. On this structure r²SCAN's gap is 1.01 eV, and its least direct gap is 1.05 eV. Here k is in the reciprocal axes of the conventional cell. r²SCAN0 is meant for wide gaps. In our tests, those that it put under 5 eV were 0.8 eV too wide on average."]}, "run_times": {"this_calculation": ["r²SCAN single point, 3 runs (20 atoms): from 23 s (3×3×3 k-mesh) to 47 s (96 k-points) on 4 vCPUs, summing to 99 s.", "r²SCAN single point (20 atoms, 128 k-points): 16 s on 16 vCPUs (AMD EPYC).", "r²SCAN relaxation (20 atoms, 3×3×3 k-mesh, 7 steps): 16 s on 16 vCPUs (AMD EPYC).", "r²SCAN0 relaxation (20 atoms, 3×3×3 k-mesh, 6 steps): 3.9 min on 16 vCPUs (Intel Xeon).", "r²SCAN single point with band energies (20 atoms, 3×3×3 k-mesh, bands at 55 k-points): 26 s on 16 vCPUs (Intel Xeon).", "r²SCAN single point with band energies (20 atoms, 3×3×3 k-mesh, bands at 18 k-points): 55 s on 4 vCPUs (Intel Xeon).", "r²SCAN0 single point with band energies (20 atoms, 45 k-points, bands at 2 k-points): 2.3 min on 16 vCPUs (Intel Xeon).", "Together these used 2.1 vCPU-hours."]}}